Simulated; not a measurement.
{"formula": "Ta2Nb3Mo2", "space_group": "R-3m", "property": "electron–phonon coupling and superconductivity", "method": {"name": "Harmonic phonons and their coupling to the electrons by linear response in r²SCAN, without spin–orbit coupling, and then the isotropic Eliashberg equations, with an assumed μ* of 0.13, the conventional value (arXiv:cond-mat/9604124), which we take at the phonons' root mean square energy", "program": "dft", "known_error": "In our tests on 39 superconductors it gave 0.3 to 5.5 times the measured transition temperature, and typically 1.3 times, on 20 its λ was typically 1.5 times the value inferred from experiment, and a few metals that hardly superconduct, or don't, got transitions of up to 12 K."}, "notes": ["The mesh of phonons stands for a supercell 15 Å wide. The electrons' smearing of 0.4 eV, with which the phonons were calculated, can hide a weak charge-density wave. For the sums over the Fermi surface, the phonons and their coupling were interpolated onto a much denser mesh.", "Spin–orbit coupling is left out, which may matter with Ta.", "Our own script gets the gap at 0 K, which is Δ and not 2Δ, from the isotropic transition by Mitrović's fit, the coherence length from that gap, and the penetration depth from λ and the plasma energy, as means over directions for a crystal without defects."], "values": {"electron_phonon_coupling_lambda": 0.66, "lambda_by_the_element_that_moves": {"Ta": 0.22, "Nb": 0.27, "Mo": 0.16}, "three_lowest_branches_share_of_lambda_percent": 28, "most_strongly_coupled_share_of_the_zone_that_gives_half_of_lambda_percent": 47, "superconducting_temperature_K": 3.8, "superconducting_temperature_at_other_mu_star_K": {"0.10": 5.3, "0.16": 2.5}, "superconducting_temperature_anisotropic_K": 4.1, "superconducting_temperature_by_mcmillans_formula_K": 4.2, "superconducting_temperature_by_allen_and_dynes_formula_K": 4.3, "superconducting_gap_meV": 0.58, "gap_spread_percent": 44, "london_penetration_depth_nm": 39, "coherence_length_nm": 120, "sommerfeld_coefficient_with_phonon_enhancement_mJ_per_K2_per_mol_of_formula_units": 26, "states_of_both_spins_at_fermi_level_per_eV_per_atom": 0.96, "plasma_energy_eV": 6.5, "root_mean_square_fermi_speed_1e6_m_per_s": 0.54, "coupling_weighted_logarithmic_mean_phonon_energy_meV": 16, "coupling_weighted_root_mean_square_phonon_energy_meV": 19, "lambda_times_mean_square_phonon_energy_meV2": 250, "phonon_energy_below_which_half_of_lambda_lies_meV": 18, "highest_phonon_energy_meV": 29}, "structure": {"cell": {"a": 4.61, "c": 19.657}, "sites": [["Ta", "6c", 0, 0, 0.4247], ["Nb", "3a", 0, 0, 0], ["Nb", "6c", 0, 0, 0.147], ["Mo", "6c", 0, 0, 0.2854]], "relaxed_in": "r²SCAN", "starting_structure": "a calculated one from the Alexandria database"}, "ground_state": {"method": "r²SCAN", "program": "dft", "energy_above_hull_meV_per_atom": 11, "magnetic_order": "none"}, "notes_on_the_results": {"notes": ["The anisotropic transition temperature is from equations that let the gap vary over the Fermi surface, and follow the density of states away from the Fermi level. At a quarter of that temperature, the middle 90% of the states at the Fermi level have gaps of 0.46 to 0.73 meV, a spread of 44% of their mean.", "With an eighth of the points on the mesh for the Fermi surface, λ comes out within 1%, and the transition within 0.1 K. The full mesh's density of states is within 3% of the converged one. There were 2 runs, in which the phonons' mesh, the k-points and the Fermi surface's mesh stood for supercells of the following widths. At 13, 38 and 100 Å, the softest phonons depended much on their interpolation, and λ was 0.66. The run at 15, 30 and 119 Å gave this result. At q = (0, 0, 1.5) and q = (0.5, 0, 0.5) in the reciprocal axes of the cell that is given, where a distortion would double the primitive cell, the phonons are merely interpolated, so an instability there could be missed."]}, "run_times": {"this_property": ["r²SCAN single point, 2 runs (7 atoms): 4 s (108 k-points) and 19 s (864 k-points) on 4 vCPUs (Intel Xeon).", "r²SCAN relaxation (7 atoms, 320 k-points, 6 steps): 22 s on 4 vCPUs (Intel Xeon).", "r²SCAN DFPT electron–phonon coupling with its ground state, Boltzmann resistivity and Eliashberg equations, 2 runs (7 atoms): 12 min (432 k-points, 16-point q-mesh, 8,192-point fine k- and q-mesh) and 62 min (200 k-points, 25-point q-mesh, 12,800-point fine k- and q-mesh) on 60 vCPUs (Intel Xeon).", "Together these used 73 vCPU-hours."]}}